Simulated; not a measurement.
{"formula": "YBO2Se", "space_group": "Cmc2_1", "property": "point defect", "of": {"defect": "Er on Y's site"}, "method": {"name": "r²SCAN supercell at one k-point, searched from several starting structures in PBEsol, corrected for its size, and set against HSE06's band edges, with the 4f electrons of Er held in the core, as many as Er³⁺ has", "program": "VASP 6.6.1, with our DFT code for the band edges and the permittivity, and pydefect 0.10.1 for the correction", "known_error": "This sort of defect wasn't checked systematically, but donors' levels deeper than 0.1 eV were 0.4 eV from measured ones on average, and anion vacancies' 0.6 eV; any level at which the 4f shell of Er gains or loses an electron is missing, and so is any charge that needs one, and localised holes were up to 0.8 eV too deep; formation energies were 0.5 eV off for Schottky and Frenkel pairs, nearly all in halides, and a like calculation of neutral oxygen vacancies was 0.8 eV off."}, "notes": ["Charges from +2 to −2 were calculated, in a supercell of 50 atoms whose images lie 9.7 Å apart. There, at one mean-value k-point, away from Γ, VASP relaxed 15 defect structures with PBEsol, and then, with r²SCAN, the best at each charge that the defect held. A relaxation stops, often at its first step in the second functional, once it is predicted to gain under 4 meV more in the first or 8 meV in the second, and that gain is counted. One that runs out of steps may have up to 50 meV left. The size correction (after Kumagai and Oba) uses a static permittivity of 6.2 to 11.4 by axis.", "The 4f electrons of Er are held in the core, so any band edge, level or trapping that they would bring is left out.", "O₂ is taken as no richer than at 1000 K and 1 bar, and all else is at 0 K.", "The remaining notes are on the crystal's structure and ground state.", "The gap in r²SCAN is typically 20 to 30% too narrow, by our tests."], "caution": "Some of these results are doubtful; see the notes after them.", "values": {"host_band_gap_eV": 3.28, "stable_charges": [1, 0], "transition_levels": [{"charges": "+1/0", "above_valence_band_eV": 0.06, "below_conduction_band_eV": 3.22}], "formation_energy_with_fermi_level_at_valence_band_top_eV": {"+1": 0.39, "0": 0.45, "-2": 7.61}, "formation_energy_with_fermi_level_in_mid_gap_eV": 0.45, "growth_for_these_energies": {"favours_the_defect": "most", "chemical_potentials_from_elements_at_0_K_eV": {"Er": -5.89, "Y": -5.5}, "in_equilibrium_with": ["solid Y₂Se₃ from the Materials Project", "solid ErB₃O₆ from the Materials Project"]}, "unpaired_electrons_outside_4f_shells": {"+1": 1, "0": 0}}, "structure": {"cell": {"a": 5.635, "b": 16.49, "c": 4.18}, "sites": [["Y", "4a", 0, 0.1805, 0], ["B", "4a", 0, 0.0403, 0.4118], ["O", "4a", 0, 0.0315, 0.0808], ["O", "4a", 0, 0.116, 0.5155], ["Se", "4a", 0, 0.31, 0.5076]], "relaxed_in": "r²SCAN", "starting_structure": "a calculated one from the Open Quantum Materials Database"}, "ground_state": {"method": "r²SCAN", "program": "our DFT code", "energy_above_hull_meV_per_atom": 0, "magnetic_order": "none"}, "notes_on_the_results": {"notes": ["Aligned by the mean electrostatic potential, HSE06's valence-band top lies 0.30 eV below r²SCAN's, and its conduction-band bottom 0.21 eV above r²SCAN's, whose gap is 2.78 eV with the supercell's settings. Unless it is said below, a deep level stays put while those edges move, so its depth changes by that edge's shift.", "At the level (+1/0) the hole is localised on a pair of Se that were 4.20 Å apart, though it is at the point of spreading. Its energy is taken from the orbital that it empties, in the distorted cell with that orbital filled, since r²SCAN would spread it out, and moves with the valence-band top from r²SCAN to HSE06. No negative state was found to be stable in the gap (though the crossing (0/−2) lies only 0.29 eV inside the conduction band).", "At a charge of 0, it has 3 O at 2.25 to 2.44 Å and 4 Se at 2.81 to 3.01 Å, where Y had 3 O at 2.29 to 2.48 Å and 4 Se at 2.82 to 3.01 Å. At a charge of +1 the defect has the localised hole. It is shared by two Se, which close from 4.20 to 3.22 Å and hold 40% and 32% of its orbital.", "These further numbers aren't settled. The distortion that traps the hole costs 1.43 eV, so that its light would peak at 1.79 eV.", "At a charge of −2, where it isn't stable, the last carriers may be the band's own, which only so small a cell holds near the defect. The level (+1/0) lies so near the valence-band top that the charge +1 may not be stable. An electron that might trap itself beside it wasn't sought. Only the nearest neighbours are listed, so longer bonds may be left out. HSE06 often makes so wide a gap too narrow, by a few tenths of an eV or, in the widest, by over 2 eV, so levels may lie further from one edge or both than is given, and one just inside the true gap may be missed. The edges' error also passes into the formation energies of charged states, and of those with a shallow or localised carrier."]}, "run_times": {"this_property": ["Our DFT code, r²SCAN single point (10 atoms, 48 k-points): 8 s on 4 vCPUs (AMD EPYC).", "Our DFT code, HSE06 single point with band energies (10 atoms, 48 k-points, bands at 2 k-points): 8.1 min on 16 vCPUs (AMD EPYC).", "Our DFT code, r²SCAN single point with band energies (10 atoms, 105 k-points, bands at 4 k-points): 11 s on 4 vCPUs (AMD EPYC).", "Our DFT code, r²SCAN DFPT Γ-point phonons, permittivity and Born charges with their ground state (10 atoms, 48 k-points, further k-points of its own for the field's response): 30 s on 16 vCPUs (AMD EPYC).", "pydefect, finite-size charge corrections, 16 runs: 2 to 4 s each on 4 vCPUs, summing to 43 s.", "Its runs, timed or not, include those on the perfect crystal, and any on an element, but not those behind its hull of competing phases."]}}